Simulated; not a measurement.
{"formula": "Ca3SiO", "space_group": "Pnma", "property": "point defect", "of": {"defect": "O vacancy"}, "method": {"name": "DD-RSH-CAM supercell at one k-point, with the atoms held where r²SCAN left them after a search in PBEsol, and corrected for its size", "program": "VASP 6.6.1, with our DFT code for the band gap and the permittivities, and pydefect 0.10.1 for the correction", "known_error": "Seven anion vacancies' levels were 0.2 eV from measured ones on average."}, "notes": ["Those differ slightly, which adds to the error of any difference between the runs, and can by itself fail a check.", "Charges from +2 to 0 were calculated, in a supercell of 80 atoms whose images lie 13.3 Å apart. There, at one mean-value k-point, away from Γ, VASP relaxed five defect structures with PBEsol, and then, with r²SCAN, the best at each charge that the defect held. A relaxation stops, often at its first step in the second functional, once it is predicted to gain under 4 meV more in the first or 8 meV in the second, and that gain is counted. One that runs out of steps may have up to 50 meV left. The size correction (after Kumagai and Oba) uses a static permittivity of 28 to 32 by axis, from our DFT code's perturbation theory with r²SCAN. That functional gives this crystal a direct gap of only 0.33 eV, so the permittivity is a rough one, from a coarse k-mesh that avoids the points of high symmetry."], "caution": "Some of these results are doubtful; see the notes after them.", "structure": {"cell": {"a": 6.638, "b": 9.396, "c": 6.656}, "sites": [["Ca", "4c", -0.0016, 0.25, 0.035], ["Ca", "8d", 0.2366, 0.5177, 0.2634], ["Si", "4c", 0.0055, 0.25, 0.5009], ["O", "4a", 0, 0, 0]], "relaxed_in": "r²SCAN", "starting_structure": "a measured one from the Crystallography Open Database"}, "values": {"host_band_gap_eV": 0.54, "stable_charges": [1, 0], "further_charges_may_be_stable": true, "transition_levels": [{"charges": "+1/0", "above_valence_band_eV": 0.04, "below_conduction_band_eV": 0.5}]}, "ground_state": {"method": "r²SCAN", "program": "our DFT code", "energy_above_hull_meV_per_atom": 0, "magnetic_order": "none"}, "notes_on_the_results": {"notes": ["VASP then ran DD-RSH-CAM on two of the defect's structures and on the perfect cell, with the atoms held. Those are the states that were stable in r²SCAN or might become so, and the hybrid hasn't tested any other charge. The valence-band top is the perfect cell's highest level, moved by r²SCAN's step from its k-point to the true top, and the gap of 0.5 eV is DD-RSH-CAM's by our DFT code. DD-RSH-CAM's share of exact exchange falls from 100% at short range to 7% at long range, which is the inverse of the crystal's electronic permittivity, and is half way between at 0.4 Å.", "As the Fermi level rises through the gap, the defect's charge goes from +1 to 0. (+1/0) lies 0.04 eV above the valence-band top and 0.50 eV below the conduction-band bottom. No negative state was found to be stable in the gap.", "Counting from the valence-band top, the study from r²SCAN's energies, in HSE06's gap of 0.6 eV, has (+1/0) at 0.13 eV. That puts (+1/0) 0.49 eV below HSE06's conduction-band bottom.", "At a charge of +1, with one unpaired electron and 69% of the atoms' spin on six Ca, its 6 nearest Ca (at first 2.36 Å away) move about 0.1 Å outwards. At a charge of 0, its 6 nearest Ca (at first 2.36 Å away) move about 0.05 Å outwards.", "No run was made at a negative charge, since the search stops where PBEsol shows no level of the defect's own for more electrons, so such a state isn't ruled out.", "The level (+1/0) lies so near the valence-band top that the charge +1 may not be stable. In our tests on nine oxides of Zn, Cd or main-group metals, DD-RSH-CAM's gap was always wider than the measured one, by 0.7 eV on average. So this gap may be too wide, and levels may lie nearer one edge or both than is given.", "The remaining notes are on the crystal's structure and ground state.", "In r²SCAN, a gap as narrow as this crystal's is often half the real one, or less."]}, "run_times": {"this_property": ["Our DFT code, r²SCAN DFPT permittivity and Born charges with their ground state (20 atoms, 96 k-points, 968-point k-mesh for the density and further k-points of its own for the field's response): 5.1 min on 16 vCPUs (AMD EPYC).", "Our DFT code, RPA@r²SCAN dielectric matrix at one q-point with its ground state (20 atoms, 2 k-points, 1,732 empty bands, 150 eV screening cutoff): 73 s on 16 vCPUs (AMD EPYC).", "Our DFT code, DD-RSH-CAM single point (20 atoms, 32 k-points): 3.5 min on 16 vCPUs (AMD EPYC).", "Our DFT code, r²SCAN single point (20 atoms, 24 k-points): 11 s on 4 vCPUs (AMD EPYC).", "Our DFT code, HSE06 single point (20 atoms, 32 k-points): 1.8 min on 16 vCPUs (AMD EPYC).", "Our DFT code, r²SCAN single point with band energies (20 atoms, 54 k-points, bands at 4 k-points): 20 s on 4 vCPUs (AMD EPYC).", "Our DFT code, r²SCAN DFPT permittivity and Born charges with their ground state (20 atoms, 24 k-points): 2.4 min on 16 vCPUs (AMD EPYC).", "Our DFT code, r²SCAN DFPT Γ-point phonons with their ground state (20 atoms, 24 k-points): 23 min on 16 vCPUs (AMD EPYC).", "pydefect, finite-size charge corrections, 5 runs: 2 to 3 s each on 4 vCPUs, summing to 12 s.", "Its runs, timed or not, include those on the perfect crystal, and the semilocal search for the defect's structures."]}}